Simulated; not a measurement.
{"material": "amorphous SiO₂/largely crystalline HfO₂ with an oxide layer of 50% Dy and 50% W", "family": "dipole layers between amorphous silica and largely crystalline hafnia", "design": {"dopant": "Dy", "codopant": "W", "share": 50}, "added_cations_1e14_per_cm2": {"Dy": 3.63, "W": 3.63}, "method": "Learned potentials made this structure. NEP89 quenched the two films, and PET-MAD relaxed them, and then, with every mass set to 25 u, melted the middle of the stack at 5000 K, held it at 3200 K for 4.5 ps, cooled it to 1400 K in 9 ps and then to 100 K, and relaxed it. r²SCAN in our DFT code at 500 eV (PAW, Γ point, dipole correction) then relaxed it for up to 12 steps, towards 0.12 eV/Å. Atoms tagged 0 stayed where the potentials put them, and those tagged 2 moved as one body. The undoped stacks' and crystalline oxides' values were calculated beforehand in our DFT code, with the same PAW files. A threshold shift is the vacuum step of a blank, which is the same stack with a layer of HfO₂, less this stack's. The learned potential is poor for open 4f shells, so it melted Y in place of Dy, and only the DFT relaxation tells the two apart. There Dy is trivalent, with its 4f electrons held in the core, so their levels are left out of the gap.", "check_against_measurements": "This method missed its check: for six elements, differences between mean shifts were 0.32 V off, where 0.25 was allowed and predicting no change gives 0.44. That supports a large change's direction, and not its size. The other quantities are unchecked. Measured with Dy alone, in other stacks: about −0.25 V from a 1 nm cap, of which an unknown share reached the interface (Van Elshocht et al., Journal of Vacuum Science and Technology B 27, 209, 2009). No measured shift was compared for W.", "limits": "There is no silicon channel, gate metal or fixed charge, and the layer was put at the interface by hand. The potentials have no explicit long-range electrostatics. PET-MAD's energies favour large dipoles more than r²SCAN's do, so it probably exaggerates differences between layers. The slab's free faces can set its gap. The melt's height is fixed by an assumed volume for each oxide, which the added thickness mostly repeats.", "note": "This is one small glass. Its step scatters from glass to glass by 0.6 to 1.2 V, depending on the layer, so only the mean of many is a prediction. A state's shares are as our DFT code divides it among the atoms, and another division would give other shares.", "caution": "Some of these results are doubtful; see the notes after them.", "zero_of_the_shifts": "The blank only adds HfO₂ to HfO₂, which should shift nothing, yet its vacuum step lies 0.26 ± 0.05 V from that of the stack with no layer, for an unknown cause. So the zero of these shifts is unsure by about that much, and those from the blank were mostly more negative than the measured ones.", "threshold_shift_of_all_cells_V": {"mean": -0.297, "standard_error": 0.073, "cells": 128, "mean_from_the_stack_with_no_layer": -0.032}, "r2SCAN": {"vacuum_step_hafnia_less_silica_eV": -2.028, "slab_gap_eV": 3.17, "highest_filled_state_shares": {"O": 0.96, "Si": 0.02, "Hf": 0.0, "Dy": 0.02, "W": 0.0}, "lowest_empty_state_shares": {"O": 0.4, "Si": 0.0, "Hf": 0.02, "Dy": 0.01, "W": 0.56}, "threshold_shift_V": 1.001, "largest_force_left_eV_per_angstrom": 0.089, "dopants": {"Dy": {"effective_coordination_number": 5.21, "oxygen_bond_angstrom": 2.278, "share_of_its_oxygens_on_Si": 0.63, "share_of_its_oxygens_on_Hf": 0.11}, "W": {"effective_coordination_number": 4.31, "oxygen_bond_angstrom": 1.828, "share_of_its_oxygens_on_Si": 0.11, "share_of_its_oxygens_on_Hf": 0.58}}, "Si_O_Si_bridges": 43, "oxygens_on_one_Si": 10, "O_O_bonds": 0}, "structure_from_the_learned_potentials": {"cell_angstrom": [10.5, 10.5, 30.0], "elements": "O Si O Si O O O O O O Si O Si O O O O Si O Si O O O Si O O Si O O O O Si Si Si O O Si O Si O O O O O O O Si Si Si O Si O Si Si O Si O O O O Si O Si Si O O O O O O Si O O Hf O O O O O O O Hf O O Hf O O Hf Hf Hf Hf O O O O O Hf O O O O O Hf O Hf Hf Hf O Hf O Hf Hf O O O Hf O Hf Hf O O O O Hf O O O O O O Hf O O Hf O O Hf O O Hf Hf O O O O O O O Dy O O O O W O O O O O Dy Dy W O O W O W Dy O O", "tags": "10001100010110110101101110011001111100011100111000100111100001000000010011211212221112221112221121211221212112211211211221221222211222112112221111111111111111111111111111", "positions_angstrom": [[1.051, 3.663, 10.006], [8.499, 0.38, 6.46], [6.005, 5.307, 8.053], [9.253, 5.872, 6.995], [0.997, 4.91, 13.509], [6.916, 3.565, 9.979], [2.183, 1.842, 8.241], [8.112, 10.235, 7.904], [0.698, 2.908, 6.321], [6.137, 9.038, 9.341], [9.8, 2.844, 7.168], [8.638, 5.312, 10.316], [0.995, 2.195, 9.359], [5.594, 0.103, 7.434], [9.974, 3.911, 15.137], [8.299, 4.094, 12.458], [1.512, 9.627, 7.91], [6.477, 8.594, 10.854], [10.091, 1.973, 8.504], [9.02, 6.87, 9.906], [4.419, 4.276, 9.809], [7.318, 10.379, 5.448], [6.831, 0.975, 9.797], [4.563, 4.885, 11.313], [8.892, 1.112, 11.58], [7.854, 5.862, 6.163], [1.434, 7.113, 6.146], [0.323, 10.122, 12.606], [2.917, 8.235, 9.849], [1.994, 0.681, 5.881], [9.397, 4.352, 7.534], [1.403, 9.16, 13.3], [10.475, 1.077, 11.944], [0.728, 3.408, 14.166], [7.804, 7.677, 10.642], [5.062, 8.074, 11.473], [5.011, 2.874, 6.246], [5.503, 6.865, 5.945], [4.252, 7.87, 5.953], [10.439, 6.969, 10.634], [2.471, 8.384, 12.371], [0.896, 1.146, 10.614], [9.069, 6.907, 8.259], [4.816, 9.271, 5.237], [9.81, 8.048, 19.185], [3.458, 6.082, 11.469], [5.094, 2.343, 13.01], [2.5, 8.381, 8.301], [2.096, 2.129, 6.637], [8.59, 2.023, 6.438], [3.484, 7.722, 11.275], [5.71, 4.23, 5.664], [5.738, 3.947, 8.929], [7.456, 4.561, 11.169], [6.936, 9.838, 11.797], [7.306, 0.854, 11.347], [6.107, 5.431, 11.523], [1.685, 7.072, 7.766], [0.053, 6.23, 6.028], [9.991, 10.393, 6.154], [1.025, 9.971, 6.38], [4.381, 3.667, 12.346], [6.66, 10.376, 8.616], [6.28, 5.552, 6.452], [3.852, 8.416, 7.42], [5.303, 1.534, 5.363], [3.381, 3.003, 6.211], [5.571, 2.79, 7.79], [1.128, 8.597, 5.551], [0.247, 2.375, 12.937], [5.718, 0.02, 5.811], [2.946, 6.941, 5.46], [1.617, 5.349, 17.215], [8.115, 9.252, 19.452], [6.446, 9.2, 22.943], [8.193, 2.607, 20.697], [1.341, 7.759, 20.687], [6.443, 3.954, 22.944], [2.872, 10.308, 19.252], [8.196, 3.628, 24.755], [8.195, 8.879, 24.756], [4.693, 5.068, 23.238], [6.995, 5.664, 18.801], [1.115, 0.068, 21.113], [9.871, 1.445, 20.642], [9.944, 9.202, 22.94], [1.202, 1.185, 24.703], [8.194, 10.316, 23.23], [1.357, 4.26, 19.178], [2.768, 1.346, 20.567], [8.176, 4.036, 19.164], [9.947, 1.227, 22.749], [4.696, 1.185, 24.702], [2.942, 3.955, 22.945], [4.535, 4.322, 17.226], [8.16, 7.794, 20.968], [4.696, 10.315, 23.231], [4.638, 0.129, 21.13], [1.193, 3.625, 24.763], [8.195, 0.071, 21.069], [0.475, 0.432, 16.538], [6.445, 6.478, 22.753], [2.944, 7.731, 24.334], [8.183, 5.262, 21.025], [2.944, 2.478, 24.33], [3.579, 6.18, 17.428], [9.945, 2.481, 24.331], [3.438, 9.927, 16.559], [1.062, 9.211, 19.389], [1.19, 8.878, 24.757], [1.194, 5.066, 23.237], [9.888, 6.61, 20.613], [4.739, 1.614, 17.262], [2.947, 1.232, 22.742], [2.943, 7.323, 15.797], [3.151, 6.609, 20.693], [4.69, 3.626, 24.758], [6.476, 6.643, 20.607], [4.748, 9.294, 19.532], [9.948, 3.95, 22.944], [8.188, 1.188, 24.7], [1.253, 5.286, 20.996], [1.201, 6.438, 24.706], [1.193, 10.318, 23.229], [4.715, 7.949, 21.0], [2.949, 6.481, 22.75], [2.943, 9.206, 22.948], [9.944, 6.477, 22.753], [8.196, 6.437, 24.708], [5.528, 6.71, 16.858], [6.378, 1.519, 20.641], [6.443, 1.228, 22.744], [4.696, 8.875, 24.756], [6.446, 7.729, 24.335], [1.03, 2.612, 20.477], [9.447, 2.382, 18.398], [9.945, 7.734, 24.332], [4.822, 5.416, 21.144], [3.481, 7.688, 18.778], [6.443, 2.48, 24.328], [8.196, 5.067, 23.235], [4.695, 6.435, 24.712], [8.566, 1.605, 15.749], [7.742, 4.12, 17.009], [8.73, 6.729, 16.533], [8.346, 9.992, 17.437], [2.216, 10.096, 14.401], [6.355, 0.137, 19.246], [0.268, 5.967, 15.611], [6.35, 2.958, 19.001], [6.504, 1.939, 12.254], [3.142, 5.192, 19.227], [5.566, 2.685, 14.538], [9.401, 0.922, 17.149], [0.813, 8.148, 14.49], [4.037, 1.166, 13.138], [1.121, 8.55, 17.391], [6.425, 8.16, 19.127], [1.958, 2.801, 14.976], [0.179, 4.949, 11.425], [7.738, 3.376, 14.594], [4.565, 2.937, 18.354], [4.489, 2.472, 20.334], [9.971, 5.082, 19.118], [7.165, 5.858, 16.681], [10.03, 0.076, 19.168], [2.131, 8.918, 15.965], [3.532, 1.4, 15.186], [6.951, 5.41, 14.968], [2.703, 2.64, 18.671]]}, "structure_after_r2SCAN": {"cell_angstrom": [10.5, 10.5, 30.0], "elements": "O Si O Si O O O O O O Si O Si O O O O Si O Si O O O Si O O Si O O O O Si Si Si O O Si O Si O O O O O O O Si Si Si O Si O Si Si O Si O O O O Si O Si Si O O O O O O Si O O Hf O O O O O O O Hf O O Hf O O Hf Hf Hf Hf O O O O O Hf O O O O O Hf O Hf Hf Hf O Hf O Hf Hf O O O Hf O Hf Hf O O O O Hf O O O O O O Hf O O Hf O O Hf O O Hf Hf O O O O O O O Dy O O O O W O O O O O Dy Dy W O O W O W Dy O O", "tags": "10001100010110110101101110011001111100011100111000100111100001000000010011211212221112221112221121211221212112211211211221221222211222112112221111111111111111111111111111", "positions_angstrom": [[1.046, 3.577, 10.059], [8.499, 0.38, 6.46], [6.005, 5.307, 8.053], [9.253, 5.872, 6.995], [0.978, 4.632, 13.497], [6.944, 3.524, 9.927], [2.183, 1.842, 8.241], [8.112, 10.235, 7.904], [0.698, 2.908, 6.321], [6.166, 9.016, 9.323], [9.8, 2.844, 7.168], [8.638, 5.286, 10.258], [0.999, 2.143, 9.348], [5.594, 0.103, 7.434], [9.927, 3.552, 15.032], [8.438, 3.96, 12.331], [1.512, 9.627, 7.91], [6.487, 8.541, 10.825], [10.091, 1.973, 8.504], [9.04, 6.844, 9.901], [4.442, 4.202, 9.847], [7.318, 10.379, 5.448], [6.768, 0.965, 9.799], [4.62, 4.784, 11.355], [8.89, 1.0, 11.459], [7.854, 5.862, 6.163], [1.434, 7.113, 6.146], [0.232, 9.884, 12.398], [2.964, 8.161, 9.817], [1.994, 0.681, 5.881], [9.397, 4.352, 7.534], [1.294, 8.915, 13.093], [10.466, 0.884, 11.814], [0.717, 3.1, 14.1], [7.822, 7.64, 10.64], [5.09, 7.979, 11.433], [5.011, 2.874, 6.246], [5.503, 6.865, 5.945], [4.252, 7.87, 5.953], [10.44, 6.906, 10.674], [2.448, 8.187, 12.263], [0.915, 1.009, 10.522], [9.069, 6.907, 8.259], [4.816, 9.271, 5.237], [9.727, 7.493, 18.833], [3.517, 5.976, 11.472], [5.073, 2.174, 12.953], [2.5, 8.381, 8.301], [2.096, 2.129, 6.637], [8.59, 2.023, 6.438], [3.524, 7.594, 11.214], [5.71, 4.23, 5.664], [5.738, 3.947, 8.929], [7.512, 4.482, 11.118], [6.912, 9.788, 11.786], [7.301, 0.785, 11.31], [6.168, 5.316, 11.553], [1.685, 7.072, 7.766], [0.053, 6.23, 6.028], [9.991, 10.393, 6.154], [1.025, 9.971, 6.38], [4.433, 3.576, 12.397], [6.66, 10.376, 8.616], [6.28, 5.552, 6.452], [3.852, 8.416, 7.42], [5.303, 1.534, 5.363], [3.381, 3.003, 6.211], [5.571, 2.79, 7.79], [1.128, 8.597, 5.551], [0.229, 2.103, 12.871], [5.718, 0.02, 5.811], [2.946, 6.941, 5.46], [1.502, 4.869, 16.933], [8.034, 8.703, 19.072], [6.365, 8.65, 22.557], [8.115, 2.06, 20.307], [1.254, 7.193, 20.337], [6.362, 3.404, 22.558], [2.776, 9.754, 18.893], [8.115, 3.077, 24.369], [8.114, 8.329, 24.37], [4.612, 4.518, 22.852], [6.868, 5.118, 18.441], [1.031, -0.481, 20.743], [9.78, 0.902, 20.263], [9.863, 8.652, 22.554], [1.121, 0.635, 24.317], [8.113, 9.766, 22.844], [1.278, 3.721, 18.801], [2.677, 0.802, 20.185], [8.083, 3.497, 18.773], [9.866, 0.677, 22.362], [4.615, 0.635, 24.316], [2.861, 3.405, 22.559], [4.442, 3.824, 16.843], [8.074, 7.251, 20.589], [4.615, 9.765, 22.844], [4.567, -0.423, 20.739], [1.112, 3.075, 24.377], [8.111, -0.48, 20.687], [0.482, -0.161, 16.24], [6.364, 5.928, 22.367], [2.863, 7.181, 23.948], [8.095, 4.714, 20.645], [2.863, 1.928, 23.944], [3.458, 5.673, 17.038], [9.864, 1.931, 23.945], [3.393, 9.403, 16.293], [0.973, 8.657, 19.063], [1.109, 8.328, 24.371], [1.114, 4.516, 22.851], [9.803, 6.05, 20.235], [4.675, 1.124, 16.982], [2.866, 0.682, 22.356], [2.747, 6.866, 15.464], [3.078, 6.054, 20.306], [4.609, 3.075, 24.372], [6.388, 6.112, 20.23], [4.664, 8.754, 19.136], [9.867, 3.4, 22.558], [8.107, 0.638, 24.314], [1.18, 4.725, 20.612], [1.12, 5.888, 24.32], [1.112, 9.768, 22.843], [4.63, 7.41, 20.611], [2.868, 5.931, 22.364], [2.862, 8.656, 22.562], [9.863, 5.927, 22.367], [8.116, 5.887, 24.322], [5.392, 6.249, 16.501], [6.292, 0.974, 20.255], [6.362, 0.678, 22.358], [4.615, 8.325, 24.37], [6.365, 7.179, 23.949], [0.936, 2.053, 20.095], [9.358, 1.815, 18.01], [9.864, 7.184, 23.946], [4.742, 4.87, 20.762], [3.383, 7.132, 18.424], [6.362, 1.93, 23.942], [8.116, 4.517, 22.849], [4.614, 5.885, 24.326], [8.614, 1.074, 15.35], [7.648, 3.629, 16.656], [8.544, 6.303, 16.247], [8.292, 9.46, 17.05], [2.136, 9.8, 14.202], [6.28, -0.397, 18.855], [0.141, 5.656, 15.439], [6.249, 2.445, 18.674], [6.576, 1.891, 12.27], [3.094, 4.616, 18.85], [5.512, 2.303, 14.509], [9.375, 0.362, 16.777], [0.672, 7.873, 14.224], [4.019, 0.993, 12.879], [1.018, 7.978, 17.097], [6.346, 7.622, 18.749], [1.941, 2.44, 14.877], [0.126, 4.847, 11.434], [7.761, 2.928, 14.349], [4.466, 2.478, 18.028], [4.389, 1.936, 19.991], [9.879, 4.53, 18.747], [7.013, 5.379, 16.349], [9.947, -0.477, 18.798], [2.008, 8.509, 15.694], [3.489, 0.99, 14.957], [6.838, 4.932, 14.642], [2.613, 2.094, 18.303]]}, "notes_on_the_results": {"known_limit": "Where our DFT code holds a lanthanide's 4f shell in the core, it uses pslibrary's PAW files with an added f projector. That projector was set by agreement with VASP, so a repeat in VASP isn't wholly independent. "}, "run_times": ["melt and quench of 2 cells with the learned potential PET-MAD, 64 runs (170 atoms): 2,054 to 5,430 s each on 4 vCPUs (AMD EPYC, Intel Xeon).", "r²SCAN relaxation in our DFT code, 128 runs (170 atoms): 115 to 960 s each on 16 vCPUs (AMD EPYC, Intel Xeon).", "HSE06 single point in our DFT code, 4 runs (170 atoms): 704 to 1,156 s each on 16 vCPUs (AMD EPYC, Intel Xeon)."]}